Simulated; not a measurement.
{"material": "amorphous C₃₅Si₃₅B₃₀ at 2.308 g/cm³", "nominal_atomic_percent": {"B": 30.0, "C": 35.0, "Si": 35.0}, "how_its_cells_were_made": "Learned potentials (NEPs) cooled 6 melts of about 100 atoms (starting temperature 3100 to 3300 K) at 7.1 to 120 K/ps, at the stated density. Of several coolings of each, the amorphous one of lowest energy was annealed by the learned potential PET-MAD. The amorphous ones were 6 from the NEP fitted to PBEsol. VASP, in r²SCAN+rVV10 without spin, then relaxed each glass's atoms at 0 K. Springs hindered gas molecules from forming while it was hot. The density is an input. So fast a quench leaves far more dangling bonds than a real film has, and the composition may really crystallise or unmix.", "cell": "Number 3 of 6. One cell's values scatter about the glass's.", "atoms_in_the_cell": {"B": 30, "C": 35, "Si": 35}, "structure": {"method": "A learned potential's quench, last relaxed in r²SCAN+rVV10 by our DFT code.", "cubic_cell_side_angstrom": 10.752, "positions_angstrom": {"B": [[5.07, 10.66, 6.62], [2.73, 9.64, 4.09], [8.21, 3.44, 2.42], [10.57, 7.27, 5.11], [5.87, 5.08, 5.74], [5.15, 1.43, 9.62], [3.74, 1.32, 10.68], [0.51, 4.31, 5.18], [1.23, 1.07, 4.33], [2.41, 10.07, 8.23], [3.51, 0.54, 9.08], [5.64, 3.71, 1.88], [6.36, 1.39, 2.62], [2.02, 4.56, 4.19], [9.98, 3.48, 1.41], [10.43, 1.86, 4.15], [10.39, 3.57, 3.87], [2.11, 3.59, 5.59], [4.67, 10.67, 10.38], [5.62, 6.58, 6.69], [4.18, 10.07, 7.91], [6.68, 9.05, 0.08], [2.59, 2.3, 4.52], [2.51, 1.33, 3.04], [7.76, 6.71, 4.61], [3.96, 5.38, 2.23], [8.08, 2.92, 6.51], [5.91, 2.61, 8.8], [3.66, 2.27, 9.23], [9.03, 0.92, 3.41]], "C": [[2.72, 5.38, 3.18], [2.42, 7.94, 1.27], [6.74, 7.08, 7.77], [4.28, 4.22, 1.16], [7.08, 4.24, 1.62], [1.62, 6.45, 9.09], [9.07, 10.03, 3.71], [8.06, 6.94, 3.03], [0.41, 10.23, 1.74], [0.92, 10.07, 8.02], [5.11, 3.74, 5.85], [4.53, 6.76, 9.95], [6.23, 4.13, 9.24], [1.34, 10.22, 4.69], [3.28, 10.59, 2.88], [3.29, 8.17, 4.37], [3.27, 8.83, 7.73], [0.85, 7.66, 6.29], [9.52, 7.9, 8.73], [8.16, 9.07, 0.79], [9.05, 6.9, 5.6], [6.18, 6.48, 5.07], [0.25, 7.42, 3.57], [7.37, 6.45, 10.73], [8.3, 4.32, 6.91], [5.28, 2.5, 2.79], [7.91, 1.82, 2.74], [9.63, 4.29, 2.74], [5.01, 6.65, 2.19], [3.92, 6.31, 6.95], [5.47, 0.96, 5.6], [6.13, 9.17, 3.6], [10.31, 6.48, 0.64], [5.25, 9.5, 0.64], [3.29, 3.82, 8.88]], "Si": [[9.04, 1.7, 1.18], [9.81, 5.29, 6.47], [2.83, 7.71, 6.15], [8.38, 7.77, 7.21], [1.08, 7.41, 10.69], [0.43, 1.31, 2.39], [6.16, 2.37, 6.75], [0.2, 6.82, 7.89], [10.21, 4.67, 10.59], [5.25, 10.36, 2.39], [0.67, 3.17, 6.95], [6.88, 5.16, 7.72], [5.11, 7.56, 3.86], [8.87, 10.13, 5.67], [2.17, 9.72, 1.63], [3.69, 2.45, 1.65], [0.51, 9.56, 6.29], [4.28, 7.73, 0.8], [2.11, 7.15, 3.16], [3.58, 4.41, 6.86], [4.63, 2.39, 4.58], [9.66, 10.24, 0.5], [6.83, 6.15, 1.8], [6.28, 7.43, 9.56], [8.89, 7.45, 10.59], [0.05, 9.37, 3.43], [9.81, 6.28, 2.51], [9.59, 1.71, 5.97], [3.35, 7.1, 8.57], [7.58, 4.61, 10.53], [6.42, 10.07, 5.29], [4.53, 4.77, 10.05], [7.86, 8.84, 2.78], [10.7, 9.25, 9.36], [1.45, 4.5, 9.01]]}}, "density": {"method": "It's an input.", "g_per_cm3": 2.31}, "pressure": {"method": "The static pressure at that density, in r²SCAN+rVV10 by our DFT code.", "known_error": "It was within 1.5 GPa of VASP's in 19 films. It depends on the quench, and isn't a prediction of a deposited film's stress.", "caution": "Some of these results are doubtful; see the notes after them.", "gpa": -10.3, "notes_on_the_results": {"caution": ["At this density the quenched network is strongly stretched, so the values below aren't those of a film that is free of stress."]}}, "thermal_conductivity": {"method": "Calculated by the harmonic theory of Allen and Feldman, in r²SCAN+rVV10 without spin, by our plane-wave PAW DFT code. That relaxed the cell's atoms again at its volume, to 0.003 eV/Å, and found its force constants by perturbation theory, at 500 eV and the k-point (¼, ¼, ¼). They were interpolated to 4×4×4 wavevectors. The long-ranged forces of the Born charges are left out in this cell, where the filled and empty levels at that k-point, which may be a defect's, lie within 0.5 eV, and the levels there are smeared by 0.05 eV. A mode's diffusivity sums its couplings to the others by the heat flux, and we gave that sum's delta function a Gaussian's standard deviation of 1.7 meV, which is four spacings of the lower half of the modes. The modes have Bose–Einstein statistics, and the structure is frozen at every temperature. Anharmonicity, the long free paths of sound waves, any electrons' heat and a film's interfaces are left out.", "known_error": "It failed its check, and can read far too low. For 17 films of silicon nitride, silicon and carbon at room temperature, it gave a median 0.7 of the measured value, and 0.4 to 1.0 for eight in ten. It told them apart no better than one constant does. Hydrogenated silicon came out at a third of the measured value, and a bulk diamond-like carbon at under a tenth. Three carbon films read 0.8 to 1.5 at room temperature, and 0.4 to 0.9 at 100 K.", "cautions": ["Some of these results are doubtful; see the notes after them."], "at_300_k_w_per_m_k": 1.06, "along_x_y_and_z_at_300_k_w_per_m_k": [1.13, 1.07, 0.985], "by_temperature_w_per_m_k": {"100 K": 0.434, "150 K": 0.682, "200 K": 0.858, "250 K": 0.979, "300 K": 1.06, "400 K": 1.17, "500 K": 1.22, "600 K": 1.26}, "notes_on_the_results": {"cautions": ["In this cell, halving or doubling the Gaussian changes the value at 100 K by 20%."]}}, "run_times": ["r²SCAN+rVV10 relaxation, perturbation theory and Allen–Feldman sums in our DFT code (100 atoms): 495 s on 16 vCPUs (AMD EPYC)."]}